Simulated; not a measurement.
{"formula": "Nb2Co2Ir", "space_group": "P4/mbm", "property": "orbital make-up of the electronic states", "method": {"name": "r²SCAN, with Löwdin's projections of the states", "program": "our DFT code", "known_error": "In our tests on 61 crystals, our DFT code and VASP agreed within 0.05 eV on a centre and 1 point on a share nine times in ten, but another choice of orbitals often changes a share by 10 to 60% of itself, and typically moves a centre by 0.1 eV, or by 0.3 for an early metal's d and 0.7 for a metal's p."}, "notes": ["Our DFT code projects the states on free atoms' orbitals, made orthogonal by Löwdin's method, and our own script averages over energy, so counts and shares are approximate.", "A shell's centre is the mean energy of the middle 80% of its filled states, over all its element's atoms, and its marks are the means around their 10% and 90% points. Its count includes its share of the bonds, so a formally empty shell has one too.", "Energies are from the Fermi level, and states are counted down to −12 eV, or −17 for Nb 4d. A shell may have gaps between its marks, so its centre is a mean and needn't be a level. Weight in a distant band can pull a mark far out, and the centre too.", "Densities of states are of both spins, and are converged to about 5%, except beside narrow peaks and in dips. Those at the Fermi level are averaged over about 0.1 eV, so beside a steep edge they take in its tail.", "The rest of the states lies in shells that aren't named, such as most elements' outer s, or in no orbital, as between the atoms. Most metals' empty p shells aren't projected on, so their neighbours' counts and shares take in part of that weight.", "These states are calculated without spin–orbit coupling, which would split Ir 5d.", "The remaining notes are on the crystal's structure and ground state.", "r²SCAN puts the magnetic metals Cr, Fe and Co too low in energy beside many of their compounds, so one that has been made can seem unstable, most of all where that element is among its competing phases.", "r²SCAN can give a metal moments that are too large, or that the real one lacks, and can choose the wrong order."], "structure": {"cell": {"a": 6.762, "c": 3.086}, "sites": [["Nb", "4g", 0.1823, 0.6823, 0], ["Co", "4h", 0.3805, 0.8805, 0.5], ["Ir", "2b", 0, 0, 0.5]], "relaxed_in": "r²SCAN", "starting_structure": "a calculated one from the Alexandria database"}, "values": {"filled_shells": {"Nb 4d": {"electrons_per_atom": 4.3, "centre_eV": -2.97, "lower_mark_eV": -5.2, "upper_mark_eV": -0.7}, "Co 3d": {"electrons_per_atom": 7.8, "centre_eV": -2.56, "lower_mark_eV": -4.4, "upper_mark_eV": -1.0}, "Ir 5d": {"electrons_per_atom": 7.9, "centre_eV": -3.1, "lower_mark_eV": -4.9, "upper_mark_eV": -1.2}}, "states_at_the_fermi_level_per_eV_per_atom": 0.42, "mean_states_per_eV_per_atom_in_ranges_from_the_fermi_level": {"−1.5 to 0 eV": 1.01, "−0.3 to 0 eV": 0.47, "0 to 0.3 eV": 0.37, "0 to 1.5 eV": 0.85}, "shares_at_the_fermi_level_percent": {"Nb 4d": 40, "Co 3d": 32, "Ir 5d": 11, "the rest": 17}, "states_at_the_fermi_level_per_eV_per_atom_of_its_element": {"Nb 4d": 0.42, "Co 3d": 0.33, "Ir 5d": 0.23}}, "ground_state": {"method": "r²SCAN", "program": "our DFT code", "energy_above_hull_meV_per_atom": 54, "magnetic_order": "antiferromagnetic"}, "notes_on_the_results": {"notes": ["Within 1.5 eV of the Fermi level the density of states, per eV and atom and averaged over about 0.1 eV, is highest (1.82) at −1.40 eV. Within 1.5 eV of the Fermi level it is lowest (0.31) at +0.15 eV."]}, "run_times": {"this_property": ["Our DFT code, r²SCAN single point with density of states, 2 runs (10 atoms, 432 k-points, 2,100-point k-mesh for the density of states, spin-polarised): 77 s to 2.6 min each on 16 vCPUs (AMD EPYC)."]}}